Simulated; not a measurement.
{"formula": "Cd2Sn2Sb3P", "space_group": "C2", "property": "Mössbauer parameters", "of": {"nucleus": "121Sb"}, "method": {"name": "r²SCAN+rVV10", "program": "dft", "known_error": "In our tests its isomer shifts missed 16 measured ones by 0.5 mm/s on average, and its quadrupole couplings missed 83 measured ones of various elements, three of them Sb's, by 10% in the median."}, "notes": ["The parameters are for atoms at rest. The coupling is eQVzz, for a tabulated quadrupole moment Q of −543 mb (Stone, IAEA, INDC(NDS)-0833, 2021). A site's number counts its element's sites in the structure's order.", "The isomer shift is against InSb, from the density at the nucleus by a straight line that is fitted to measured shifts. In our tests that line put InSb itself at +0.47 mm/s, and not at zero. How well it ranks similar crystals hasn't been tested.", "Spin–orbit coupling is left out, which can move the gradients at and beside Sn and Sb. In our tests it moved some heavy elements' by next to nothing, and Bi's in Bi₂Se₃ by over half."], "caution": "The crystal's structure or ground state is in some doubt; see the notes after the results.", "structure": {"cell": {"a": 13.969, "b": 6.405, "c": 6.342, "beta": 116.16}, "sites": [["Cd", "4c", 0.1146, 0, 0.8412], ["Sn", "4c", 0.121, 0.4641, 0.3846], ["Sb", "2a", 0, 0.7269, 0], ["Sb", "4c", 0.2497, 0.7255, 0.7581], ["P", "2b", 0, 0.2409, 0.5]], "relaxed_in": "r²SCAN+rVV10", "starting_structure": "a calculated one from the Open Quantum Materials Database"}, "values": {"sites": {"Sb1": {"isomer_shift_mm_per_s": -0.09, "quadrupole_coupling_mm_per_s": 11.19, "Vzz_1e21_V_per_m2": -25.5, "asymmetry": 0.62, "Vzz_axis": "at 88° to its shortest bond (to Sn)"}, "Sb2": {"isomer_shift_mm_per_s": -0.15, "quadrupole_coupling_mm_per_s": 11.04, "Vzz_1e21_V_per_m2": -25.2, "asymmetry": 0.69, "Vzz_axis": "at 35° to its shortest bond (to Cd)"}}, "mean_isomer_shift_mm_per_s": -0.13}, "ground_state": {"method": "r²SCAN+rVV10", "program": "dft", "energy_above_hull_meV_per_atom": 17, "magnetic_order": "none"}, "notes_on_the_results": {"notes": ["By Löwdin's projections, Sb1's valence shell holds 1.71 s and 3.85 p electrons, of which the p orbital along the axis of Vzz holds 1.56 electrons, and the two across it 1.15 each on average; Sb2's valence shell holds 1.70 s and 3.85 p electrons, of which the p orbital along the axis of Vzz holds 1.57 electrons, and the two across it 1.14 each on average. These counts move charge from anions to cations, so they compare only between sites with like neighbours, and to about 0.03 electron. They can explain a change of tens of percent in a gradient, but no smaller one. In a few test crystals an s electron was worth about −19 mm/s of shift, and a p electron +1.", "The remaining notes are on the crystal's structure and ground state.", "In r²SCAN+rVV10, a gap as narrow as this crystal's is often half the real one, or less."]}, "run_times": {"this_property": ["r²SCAN+rVV10 single point with electric field gradients, 2 runs (8 atoms): 28 s (720 k-points) and 46 s (1,600 k-points) on 16 vCPUs (AMD EPYC).", "r²SCAN+rVV10 single point (8 atoms, 360 k-points): 20 s on 16 vCPUs (AMD EPYC).", "Together these used 25 vCPU-minutes."]}}